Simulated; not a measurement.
{"formula": "TlFe(SeO4)2", "space_group": "R-3", "property": "refractive index and optical absorption", "method": {"name": "r²SCAN+U by independent particles, moved to HSE06's gap, without excitons, local fields, phonons or spin–orbit coupling", "program": "dft", "known_error": "We have no test on magnets, and in our tests on 54 other crystals with direct gaps over 1.2 eV, it missed the refractive index measured below the gap by 3% on average."}, "notes": ["In a magnet one shift for all transitions is crude, and those within an ion's own shell, which colour many such crystals, are missing. If p, d or f levels of Tl form a band edge, spin–orbit coupling mixes them, which can brighten a weak or forbidden transition, though not one that parity forbids, and can shrink the spread between polarisations.", "The onsets share the error of HSE06's gap. In our tests on 44 magnetic insulators of 3d metals, HSE06 missed the measured gap, mostly an edge of absorption, by 0.7 eV on average, and was usually too wide.", "The remaining notes are on the crystal's structure and ground state.", "In our tests on oxides, the gap in r²SCAN with a U missed measured ones by 0.5 eV on average, and was about as often too wide as too narrow.", "r²SCAN+U can choose the wrong magnetic order, or give one to a crystal that really has none."], "caution": "Some of these results are doubtful; see the notes after them.", "structure": {"cell": {"a": 4.992, "c": 25.297}, "sites": [["Tl", "3a", 0, 0, 0], ["Fe", "3b", 0, 0, 0.5], ["Se", "6c", 0, 0, 0.235], ["O", "6c", 0, 0, 0.2991], ["O", "18f", 0.007, 0.3678, 0.8803]], "relaxed_in": "r²SCAN+U (U = 2.5 eV on Fe)", "starting_structure": "a calculated one from the Alexandria database"}, "values": {"refractive_index_at_long_wavelengths": 1.89, "electronic_permittivity": 3.58, "refractive_index_at_589_nm": 1.95, "refractive_index_at_589_nm_by_polarisation": {"across c": 1.95, "along c": 1.94}, "birefringence_at_long_wavelengths": 0.009, "birefringence_at_589_nm": 0.012, "abbe_number": 20, "onset_of_direct_absorption_at_1_per_μm_eV": 3.29, "onset_above_band_gap_eV": 0.02, "onset_of_direct_absorption_at_10_per_μm_eV": 4.05, "direct_absorption_at_589_nm_per_μm": 0, "efficiency_of_an_ideal_solar_cell_0.5_μm_thick_by_direct_absorption_percent": 2.0}, "ground_state": {"method": "r²SCAN+U", "program": "dft", "energy_above_hull_meV_per_atom": 0, "magnetic_order": "antiferromagnetic", "kind_of_order_is_decided_in_this_method": false}, "notes_on_the_results": {"notes": ["Every transition is moved up by 0.80 eV, which makes the least direct gap 3.28 eV, as in HSE06. That is also its band gap, to within 0.02 eV.", "The transition across r²SCAN+U's least direct gap is weak: its Kane energy 2|p|²/m is 0.04 eV, as a mean over polarisations (0.06 across c and 0.00 along c). The first transition at that point whose mean Kane energy is 1 eV or more lies 2.71 eV higher.", "Some polarisation reaches 1 per μm at 3.28 eV, and at 3.36 eV all of them do, a spread of 0.08 eV. By axis, it is first reached at 3.28 eV across c and 3.35 eV along c.", "Up to 10 eV, the mean ε₂, smoothed by 0.1 eV, has 6 peaks, of which the lowest in energy and the most prominent are 2.1 at 4.2 eV, 3.0 at 6.0 eV, 3.2 at 7.1 eV and 3.7 at 7.6 eV.", "The order of its spins splits polarisations that the given structure makes alike, so the spread of the onsets is unsure, and the birefringence may owe something to that order.", "The remaining notes are on the crystal's structure and ground state.", "The magnetic order is undecided, since the lowest states are too close to rank with confidence.", "The gap depends on the order: in r²SCAN+U and on the same k-points, another state, with a net moment of 5.0 μB per formula unit, has a gap that is 0.09 eV narrower."]}, "run_times": {"this_property": ["HSE06 single point with band energies (24 atoms, 30 k-points, bands at 9 k-points, spin-polarised): 4.9 min on 16 vCPUs (Intel Xeon).", "r²SCAN+U single point with independent-particle optics (24 atoms, 128 k-points, 195 bands, k·p interpolation between the k-points, spin-polarised): 1.8 min on 16 vCPUs (AMD EPYC).", "r²SCAN+U single point with independent-particle optics (24 atoms, 128 k-points, 1 k-point for the optics, 46 empty bands, spin-polarised): 69 s on 16 vCPUs (AMD EPYC).", "Together these used 2.1 vCPU-hours."]}}